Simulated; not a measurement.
{"formula": "Tl2CeNpSe4", "space_group": "P2/m", "property": "effective masses", "method": {"name": "r²SCAN+rVV10 without spin–orbit coupling or phonons, as the bare bands' conductivity masses, averaged over each edge's carriers at 300 K", "program": "The DFT code and BoltzTraP2 26.3.1"}, "notes": ["A carrier's mass is the harmonic mean over directions.", "The distance to the next band is the least at one k-point, among the states within 0.1 eV of the edge.", "A density-of-states mass is that of one band with both spins which would hold as many carriers.", "The moments are held in their order, which a real crystal may have lost at 300 K. Another order, even of nearly the same energy, can halve or double a heavy mass.", "Values are capped at 50 mₑ. A heavier mass is only rough, and the interpolation's noise can make it far too light.", "In reality an actinide's 5f bands are much changed by spin–orbit coupling and by correlation, which are left out, so the figures for any edge that is made of them are only a rough guide.", "The remaining notes are on the crystal's structure and ground state.", "r²SCAN leaves the 4f electron of trivalent Ce at the Fermi level, which can make an insulator a metal. A partly filled 4f shell has several states in r²SCAN, and a calculation can end in one that is up to 0.1 eV per atom above the lowest.", "A partly filled 5f shell has several states in r²SCAN, and a calculation can end in one that is up to 0.1 eV per atom above the lowest, with another gap and another ranking of the magnetic orders.", "The ground state's moments on neptunium are the spins alone, without the orbital moments that spin–orbit coupling brings. The real moments on neptunium, and their order, may be quite different, or they may vanish.", "r²SCAN puts the filled 5f levels of neptunium too high and the empty ones too low, so the real gap may be much wider than r²SCAN's. The ground state leaves out spin–orbit coupling, which may narrow or close its gap.", "r²SCAN+rVV10 can choose the wrong magnetic order, or give one to a crystal that really has none."], "caution": "Some of these results are doubtful; see the notes after them.", "structure": {"cell": {"a": 7.453, "b": 4.301, "c": 8.015, "beta": 108.03}, "sites": [["Tl", "1a", 0, 0, 0], ["Tl", "1e", 0.5, 0.5, 0], ["Ce", "1f", 0, 0.5, 0.5], ["Np", "1g", 0.5, 0, 0.5], ["Se", "2m", 0.2406, 0, 0.7122], ["Se", "2n", 0.2662, 0.5, 0.2895]], "relaxed_in": "r²SCAN+rVV10", "starting_structure": "a calculated one from the Alexandria database"}, "values": {"electron_mass_mₑ": 9.8, "electron_masses_by_direction_mₑ": {"along b": 6.6, "at 3° from [10−1]": 10, "at 8° from [101]": 17}, "electron_density_of_states_mass_mₑ": 7.2, "effective_density_of_conduction_states_at_300_K_per_cm3": 4.9e+20, "distance_to_the_next_conduction_band_of_its_spin_eV": 0.0, "distance_to_the_conduction_bottom_of_the_other_spin_eV": 0.23, "hole_mass_mₑ": "over 50", "hole_masses_by_direction_mₑ": {"along b": 25, "along [101]": "over 50", "at 5° from [10−1]": "over 50"}, "hole_density_of_states_mass_mₑ": 16, "effective_density_of_valence_states_at_300_K_per_cm3": 1.5e+21, "distance_to_the_next_valence_band_of_its_spin_eV": 0.0, "distance_to_the_valence_top_of_the_other_spin_eV": 0.03}, "ground_state": {"method": "r²SCAN+rVV10", "program": "dft", "energy_above_hull_meV_per_atom": 0, "magnetic_order": "ferrimagnetic"}, "notes_on_the_results": {"notes": ["Holes: 24.9 mₑ along b, 140 along [101] and 1100 at 5° from [10−1], with a harmonic mean of 62. Their density-of-states mass, that of one band with both spins which would hold as many carriers as all their valleys do, is 15.6 mₑ. At the edge's own wavevector, the next band of its spin lies 0.01 eV lower. Among the states within 0.1 eV of the edge, that vertical distance falls to zero. The other spin's edge lies about 0.03 eV lower.", "HSE06 puts a band edge in another valley, so the masses may differ from these.", "The gap of these bands, 0.89 eV, is well under HSE06's, 1.77, so their edges may be other states than the real ones, or have other shapes.", "The conduction band may be cerium's 4f, which r²SCAN misplaces.", "The magnetic cell is twice as large as the crystal's primitive cell. That folds the bands, so the next band can be the same one, brought from another wavevector."], "on_the_method": {"known_error": "We have no test on magnets or on bands as narrow as its electrons' and holes', whose masses depend strongly on the functional, and whose real carriers often hop as small polarons."}}, "run_times": {"this_property": ["r²SCAN+rVV10 single point with band energies, 6 runs (16 atoms, 84 k-points, spin-polarised): from 25 min (bands at 32 k-points) to 62 min (bands at 320 k-points) on 16 vCPUs (Intel Xeon), summing to 3.8 h.", "BoltzTraP2, band interpolation and Boltzmann transport (16 atoms, 20 bands, 554 irreducible k-points): 21 s on 4 vCPUs (AMD EPYC).", "Together these used 60 vCPU-hours."]}}